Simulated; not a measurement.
{"formula": "Zr2Au4Zn3", "space_group": "C2/m", "property": "Mössbauer parameters", "of": {"nucleus": "197Au"}, "method": {"name": "r²SCAN", "program": "dft", "known_error": "Those of linear gold(I) were 11 to 38% too small, and those of square-planar gold(III) up to 1.9 mm/s off, most of all where the measured one is near zero."}, "notes": ["Spin–orbit coupling is left out, which can move the gradients at and beside Au. In our tests it moved some heavy elements' by next to nothing, and Bi's in Bi₂Se₃ by over half.", "The line was fitted to shifts from −1.47 to +2.45 mm/s, so one outside that range may be further off."], "structure": {"cell": {"a": 8.248, "b": 4.524, "c": 8.578, "beta": 99.53}, "sites": [["Zr", "4i", 0.302, 0, 0.7558], ["Au", "4i", 0.0573, 0, 0.3565], ["Au", "4i", 0.347, 0, 0.0856], ["Zn", "2a", 0, 0, 0], ["Zn", "4i", 0.3775, 0, 0.4023]], "relaxed_in": "r²SCAN", "starting_structure": "a calculated one from the Alexandria database"}, "values": {"sites": {"Au1": {"isomer_shift_mm_per_s": null, "quadrupole_splitting_mm_per_s": -1.6, "Vzz_1e21_V_per_m2": -15.1, "asymmetry": 0.09, "Vzz_axis": "along a"}, "Au2": {"isomer_shift_mm_per_s": null, "quadrupole_splitting_mm_per_s": 0.66, "Vzz_1e21_V_per_m2": 5.99, "asymmetry": 0.44, "Vzz_axis": "towards a neighbouring Zr"}}}, "ground_state": {"method": "r²SCAN", "program": "dft", "energy_above_hull_meV_per_atom": 57, "magnetic_order": "none"}, "notes_on_the_results": {"notes": ["The parameters are for atoms at rest. Velocities are for the γ ray of 77.3 keV. The splitting has the sign of eQVzz, for the ground level's tabulated quadrupole moment Q of +547 mb (Stone, IAEA, INDC(NDS)-0833, 2021). A site's number counts its element's sites in the structure's order.", "At Au1 the isomer shift comes out as +4.43 mm/s.", "At Au2 the isomer shift comes out as +3.76 mm/s.", "By Löwdin's projections in the DFT code, Au1's d orbitals hold 9.62 electrons, and dxy + dx²−y² − (dxz + dyz)/2 − dz² is +0.02, with z along the axis of Vzz; Au2's d orbitals hold 9.65 electrons, and dxy + dx²−y² − (dxz + dyz)/2 − dz² is +0.05, with z along the axis of Vzz. These counts move charge from anions to cations, so they compare only between sites with like neighbours, and to about 0.03 electron. A positive imbalance makes Vzz more positive, but uneven p orbitals, which aren't counted, often outweigh it.", "The isomer shift is against a source in Pt, from the density at the nucleus by a straight line that is fitted to the measured shifts of 12 sites. It misses those by nearly a fifth of their range, so the shift isn't given as a value."]}, "run_times": {"this_property": ["r²SCAN single point with electric field gradients (9 atoms, 2,592 k-points): 72 s on 16 vCPUs (Intel Xeon).", "r²SCAN single point with electric field gradients on a coarser k-mesh as a check (9 atoms, 1,176 k-points): 2.0 min on 4 vCPUs (Intel Xeon).", "r²SCAN single point (9 atoms, 576 k-points): 17 s on 16 vCPUs (AMD EPYC).", "Together these used 32 vCPU-minutes."]}}